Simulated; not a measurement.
{"formula": "SrMn2P2", "space_group": "I4/mmm", "property": "magnetic ground state among collinear orders", "method": {"name": "r²SCAN", "program": "dft", "known_error": "On insulators without a U in our tests, it told rightly whether a magnet has a net moment or is an antiferromagnet in 124 of 135, missed measured ordered moments by 0.4 μB on average, and gave an order to 9 of 22 that really have none. Its competing phases and elements may have used one too. Put on one zero, their energies agreed within 0.13 meV per atom in nine of ten, but about one magnetic run in fifty ended in another state."}, "notes": ["The moments are spins alone, and a site's is that within a sphere whose radius is about 0.4 of its atom's shortest bond."], "caution": "Some of these results are doubtful; see the notes after them.", "structure": {"cell": {"a": 3.967, "c": 12.556}, "sites": [["Sr", "2a", 0, 0, 0], ["Mn", "4d", 0, 0.5, 0.25], ["P", "4e", 0, 0, 0.3605]], "relaxed_in": "r²SCAN", "starting_structure": "a calculated one from the Open Quantum Materials Database"}, "values": {"magnetic_order": "antiferromagnetic", "kind_of_order_is_decided_in_this_method": true, "net_moment_μB_per_formula_unit": 0.0, "site_moments_μB": {"Mn": [3.63, -3.63]}, "list_of_orders": [{"order": "the ground state's order (spins opposed in all of the Mn–Mn pairs at 2.81 Å and all at 6.27 Å)", "energy_meV_per_magnetic_atom": -488}, {"order": "spins opposed in all of the Mn–Mn pairs at 2.81 Å and 4/5 at 6.27 Å", "energy_meV_per_magnetic_atom": -457}, {"order": "spins opposed in half of the Mn–Mn pairs at 2.81 Å and 3/5 at 6.27 Å", "energy_meV_per_magnetic_atom": -365}, {"order": "spins opposed in half of the Mn–Mn pairs at 2.81 Å and half at 6.27 Å", "energy_meV_per_magnetic_atom": -264}, {"order": "parallel spins", "energy_meV_per_magnetic_atom": 0}]}, "ground_state": {"method": "r²SCAN", "program": "dft", "energy_above_hull_meV_per_atom": 0}, "notes_on_the_results": {"notes": ["By their coarse meshes of k-points, the list's energies can be several meV off.", "Spins are opposed in all of the Mn–Mn pairs at 2.81 Å and in none at 3.97 Å. The spins form alternating (101) layers, 1.9 Å apart.", "This is the lowest state found from 25 collinear starts. The list's distances and energies, per Mn, are from rougher runs with fewer k-points, on one structure close to the final one. With the two compared states relaxed and with the full k-points, this state lies 465 meV per Mn below parallel spins. The list leaves out further states, from +1.4 up. In the list, the states at −264 and 0 are metals.", "Parallel spins gain 8.8 meV per Mn when they are relaxed from the opposed order's symmetrised structure and larger moments. The comparison of the orders is with that state.", "Without a U, the gap in r²SCAN of a compound with moments on an open d shell can be several times too narrow."]}}